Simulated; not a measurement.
{"formula": "GaO", "space_group": "P4_12_12", "property": "point defect", "of": {"defect": "O vacancy"}, "method": {"name": "HSE06 supercell at one k-point, with the atoms held where r²SCAN left them after a search in PBEsol, and corrected for its size", "program": "VASP 6.6.1, with our DFT code for the band gap and the permittivities, and pydefect 0.10.1 for the correction", "known_error": "Seven anion vacancies' levels were 0.5 eV from measured ones on average."}, "notes": ["Charges from +2 to −4 were calculated, in a supercell of 64 atoms whose images lie 10.7 Å apart. There, at one mean-value k-point, away from Γ, VASP relaxed 23 defect structures with PBEsol, and then, with r²SCAN, the best at each charge that the defect held. A relaxation stops, often at its first step in the second functional, once it is predicted to gain under 4 meV more in the first or 8 meV in the second, and that gain is counted. One that runs out of steps may have up to 50 meV left. The size correction (after Kumagai and Oba) uses a static permittivity of 6.7 to 7.2 by axis.", "VASP then ran HSE06 on six of the defect's structures and on the perfect cell, with the atoms held. Those are the states that were stable in r²SCAN or might become so, and the hybrid hasn't tested any other charge. The valence-band top is the perfect cell's highest level, moved by r²SCAN's step from its k-point to the true top, and the gap of 4.9 eV is HSE06's by our DFT code.", "Only the nearest neighbours are listed, so longer bonds may be left out.", "The remaining notes are on the crystal's structure and ground state.", "The crystal lies 61 meV per atom above another structure of this formula, one from our own calculations in space group Pbca.", "The gap in r²SCAN is typically 20 to 30% too narrow, by our tests."], "caution": "Some of these results are doubtful; see the notes after them.", "values": {"host_band_gap_eV": 4.86, "stable_charges": [2, 0, -1, -2], "transition_levels": [{"charges": "+2/0", "above_valence_band_eV": 1.54, "below_conduction_band_eV": 3.32}, {"charges": "0/-1", "above_valence_band_eV": 3.98, "below_conduction_band_eV": 0.88}, {"charges": "-1/-2", "above_valence_band_eV": 4.31, "below_conduction_band_eV": 0.55}]}, "structure": {"cell": {"a": 5.351, "c": 8.961}, "sites": [["Ga", "8b", 0.0532, 0.1641, 0.1523], ["O", "8b", 0.0587, 0.7375, 0.4604]], "relaxed_in": "r²SCAN", "starting_structure": "a calculated one from the Alexandria database"}, "ground_state": {"method": "r²SCAN", "program": "our DFT code", "energy_above_hull_meV_per_atom": 61, "magnetic_order": "none"}, "notes_on_the_results": {"notes": ["As the Fermi level rises through the gap, the defect's charge goes from +2 to 0, then −1, then −2. (+2/0) lies 1.54 eV above the valence-band top and 3.32 eV below the conduction-band bottom. It takes more than one electron at once (negative U), and there the charge +1 lies 0.32 eV higher. (0/−1) lies 3.98 eV above the valence-band top and 0.88 eV below the conduction-band bottom. (−1/−2) lies 4.31 eV above the valence-band top and 0.55 eV below the conduction-band bottom.", "Counting from the valence-band top, the study from r²SCAN's energies, in the same gap, has (+2/0) at 1.42 eV; (0/−1) at 3.77 eV; (−1/−2) at 4.13 eV.", "At a charge of 0, its 3 nearest Ga (at first 1.86 to 1.92 Å away) move by 0.1 to 0.4 Å inwards. At a charge of −1, with one unpaired electron and 44% of the atoms' spin on two Ga, its 3 nearest Ga (at first 1.86 to 1.92 Å away) move by 0.1 to 0.5 Å inwards. At a charge of −2, its 3 nearest Ga (at first 1.86 to 1.92 Å away) move by 0.1 to 0.5 Å inwards. At a charge of +2, one Ga atom nearby moves 1.0 Å away from the site, and then has 3 O at 1.83 to 2.19 Å, while one other Ga atom moves 0.6 Å away from the site.", "HSE06 often makes so wide a gap too narrow, by a few tenths of an eV or, in the widest, by over 2 eV, so levels may lie further from one edge or both than is given, and one just inside the true gap may be missed."]}, "run_times": {"this_property": ["Our DFT code, r²SCAN single point (16 atoms, 36 k-points): 9 s on 4 vCPUs (Intel Xeon).", "Our DFT code, HSE06 single point with band energies (16 atoms, 32 k-points, bands at 2 k-points): 55 s on 16 vCPUs (Intel Xeon).", "Our DFT code, r²SCAN single point with band energies (16 atoms, 72 k-points, bands at 4 k-points): 16 s on 4 vCPUs (Intel Xeon).", "Our DFT code, r²SCAN DFPT Γ-point phonons, permittivity and Born charges with their ground state (16 atoms, 36 k-points, further k-points of its own for the field's response): 52 s on 16 vCPUs (AMD EPYC).", "pydefect, finite-size charge corrections, 30 runs: 2 to 3 s each on 4 vCPUs (AMD EPYC), summing to 65 s.", "Its runs, timed or not, include those on the perfect crystal, and the semilocal search for the defect's structures."]}}